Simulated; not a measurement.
{"formula": "NaCaSiO3(OH)", "space_group": "P2_1", "property": "piezoelectric response", "method": {"name": "r²SCAN, from the Berry phases and stresses of strained cells, the Born charges and the vibrations at Γ, at 0 K", "program": "dft", "known_error": "In our tests of r²SCAN on three crystals like wurtzite, d₃₃ was 2 to 20% from the measured one, and a soft crystal's coefficients, or those whose electrons' and atoms' parts largely cancel, can be much further off."}, "notes": ["The H nuclei's zero-point motion is left out, and can change the response greatly where a hydrogen bond is short or a group of atoms turns easily.", "The coefficients are the independent ones of one domain, in Voigt's notation, with x along a and y in the plane of a and b. e is for a held strain, and d for a free crystal. Both change sign in the inverted crystal.", "The remaining notes are on the crystal's structure and ground state.", "The gap in r²SCAN is typically 20 to 30% too narrow, by our tests."], "caution": "Some of these results are doubtful; see the notes after them.", "values": {"largest_longitudinal_e_C_per_m2": 0.14, "largest_longitudinal_d_pC_per_N": 1.0, "largest_shear_d_pC_per_N": 1.7, "size_of_hydrostatic_d_pC_per_N": 0.8, "largest_longitudinal_g_mV_m_per_N": 11.9, "largest_thickness_coupling_k2_percent": 0.1, "largest_shear_thickness_coupling_k2_percent": 0.2, "largest_clamped_film_e31f_C_per_m2": 0.14, "largest_harvesting_figure_GPa": 0.34, "e_C_per_m2": {"e14": 0.05, "e16": 0.0, "e21": 0.1, "e22": 0.04, "e23": 0.09, "e25": 0.06, "e34": 0.04, "e36": 0.09}, "d_pC_per_N": {"d14": 0.9, "d16": -0.1, "d21": 0.8, "d22": -0.3, "d23": 0.3, "d25": 1.1, "d34": 0.7, "d36": 1.6}, "elastic_constants_GPa": {"C11": 129, "C12": 67.9, "C13": 59.8, "C22": 154, "C23": 54.6, "C33": 149, "C44": 51.8, "C55": 57.4, "C66": 54.3, "C15": -0.5, "C25": 9.0, "C35": 12.4, "C46": 5.8}}, "structure": {"cell": {"a": 5.4, "b": 7.033, "c": 5.453, "beta": 116.46}, "sites": [["Na", "2a", 0.1376, 0, 0.2572], ["Ca", "2a", 0.504, 0.2516, -0.007], ["H", "2a", 0.4603, 0.268, 0.4639], ["Si", "2a", 0.1566, 0.5116, 0.3737], ["O", "2a", 0.1755, 0.0024, 0.802], ["O", "2a", 0.2651, 0.5047, 0.7032], ["O", "2a", 0.2885, 0.6928, 0.2884], ["O", "2a", 0.2888, 0.315, 0.2948]], "relaxed_in": "r²SCAN", "starting_structure": "a measured one from the Crystallography Open Database"}, "ground_state": {"method": "r²SCAN", "program": "dft", "energy_above_hull_meV_per_atom": 0, "magnetic_order": "none"}, "notes_on_the_results": {"notes": ["The longitudinal e is largest in size along (x, y, z) = (0.51, 0.61, 0.61), at +0.14 C/m². Of that, +0.03 comes from the electrons with the atoms held, and +0.11 from the atoms' shifts, to which the vibration at 863 cm⁻¹ (89% O and 11% Si, by kinetic energy) gives +0.12.", "A plate's most nearly longitudinal thickness vibration has a coupling k² of up to 0.1%, with the plate's normal along (x, y, z) = (0.51, 0.66, 0.55). Along it, the static permittivity with the cell held is 9.0, and the stiffness against stretching is 176 GPa. A shear thickness vibration's k² is up to 0.2%, with the normal along (x, y, z) = (0.64, 0.00, 0.77). Its motion is along (x, y, z) = (0.00, 1.00, 0.00), with an e of 0.09 C/m² in size and a stiffness at zero field of 58.5 GPa. The static permittivity along that normal is 10.9.", "In a film that its substrate holds in the plane, the transverse coefficient e₃₁,f, which is the charge on its faces for a stretch in the plane, is up to 0.14 C/m² in size, with the film's normal along b. With that normal, e₃₁,f is +0.14 C/m² for a stretch along (x, y, z) = (0.72, 0.00, 0.69), against +0.02 for one across that. Of the +0.14, +0.01 comes from the electrons with the atoms held, and +0.13 from the atoms' shifts, to which the vibration at 2477 cm⁻¹ (92% H, by kinetic energy) gives +0.17. The harvesting figure e₃₁,f²/ε is up to 0.34 GPa, with the normal along b, where the film's relative permittivity is 6.8.", "In size, the largest longitudinal d is 1.0 pC/N, along (x, y, z) = (0.56, 0.56, 0.62). The largest voltage coefficient g of a plate with electrodes on its faces, which is d over the free crystal's permittivity, both along its normal, is 11.9 mV m/N, along (x, y, z) = (0.60, 0.60, 0.53). The largest shear coefficient of any cut is 1.7 pC/N in size, with the field along (x, y, z) = (−0.14, 0.00, 0.99), and the shear in the plane normal to the field. The hydrostatic coefficient, which is the polarisation that an equal pressure on all sides gives, is 0.8 pC/N in size. For a field along the polar axis, in whichever sense gives the larger result, the least of the three principal strain coefficients is −0.3 pC/N. That is no further from zero than its error of 0.8 pC/N, so its sign isn't settled.", "Without the outer atoms of its molecular groups or complex anions, the crystal is within 0.2 Å of having an inversion centre. So the effect rests on the orientation that those have here."]}, "run_times": {"this_property": ["r²SCAN DFPT Γ-point phonons, permittivity and Born charges with their ground state (16 atoms, 48 k-points, further k-points of its own for the field's response): 29 s on 16 vCPUs (AMD EPYC).", "r²SCAN single point with Berry-phase polarisation, 9 runs (16 atoms, 100 k-points): 19 to 25 s each on 4 vCPUs (AMD EPYC), summing to 3.2 min.", "Together these used 21 vCPU-minutes."]}}